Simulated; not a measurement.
{"formula": "Na6MnSe4", "space_group": "P6_3mc", "property": "infrared spectrum", "method": {"name": "r²SCAN+rVV10, from the harmonic vibrations at Γ and the Born charges, with those charges from Berry phases, and with the electronic permittivity in HSE06", "program": "dft", "known_error": "In our tests of r²SCAN on 200 measured infrared and Raman lines of 41 crystals, half of the frequencies were within 1.6% and nine in ten within 7%, soft ones worst, but no intensity was compared with a measurement; none of those tests was on a magnet."}, "notes": ["By symmetry, the optical modes are 11E2, seen in Raman spectra alone; 7A1 + 10E1, seen in both Raman and infrared spectra; and 3A2 + 8B1 + 3B2, seen in neither.", "Only a few kinds of bond are examined in naming a mode's motion, so it may also stretch others.", "The magnetic order has less symmetry than the atoms, and the modes are averaged over its domains, so any splitting that it causes is left out.", "The lines are at their harmonic, transverse frequencies. Stability away from Γ wasn't calculated. Intensities are areas, averaged over directions and for a mole of the formula as it's written. A relative one has the largest as 100, and is null where symmetry forbids the line. Brackets give the direction of the field that is absorbed. Only the main shares of the kinetic energy are given.", "The remaining notes are on the crystal's structure and ground state.", "Without a U, the gap in r²SCAN+rVV10 of a compound with moments on an open d shell can be several times too narrow.", "r²SCAN+rVV10 can choose the wrong magnetic order, or give one to a crystal that really has none."], "caution": "Some of these results are doubtful; see the notes after them.", "structure": {"cell": {"a": 9.308, "c": 7.144}, "sites": [["Na", "6c", 0.1476, 0.8524, 0], ["Na", "6c", 0.4702, 0.5298, 0.3298], ["Mn", "2b", "1/3", "2/3", 0.7099], ["Se", "2b", "1/3", "2/3", 0.0635], ["Se", "6c", 0.1849, 0.8151, 0.6011]], "relaxed_in": "r²SCAN+rVV10", "starting_structure": "a measured one from the Crystallography Open Database"}, "values": {"infrared_active_lines": 17, "strongest_line_cm-1": 137, "its_intensity_km_per_mol": 354, "total_intensity_km_per_mol": 1562, "highest_polar_longitudinal_frequency_cm-1": 257, "lines": [{"frequency_cm-1": 53, "symmetry": "E2", "relative_intensity": null, "raman_active": true, "kinetic_energy": "Se 72%, Na 27%"}, {"frequency_cm-1": 59, "symmetry": "A2", "relative_intensity": null, "raman_active": false, "kinetic_energy": "Se 87%", "motion": "turns MnSe₄ groups"}, {"frequency_cm-1": 70, "symmetry": "E2", "relative_intensity": null, "raman_active": true, "kinetic_energy": "Se 66%, Mn 23%", "motion": "shifts MnSe₄ groups"}, {"frequency_cm-1": 70, "symmetry": "B1", "relative_intensity": null, "raman_active": false, "kinetic_energy": "Se 61%, Mn 24%", "motion": "shifts MnSe₄ groups"}, {"frequency_cm-1": 73, "symmetry": "E1 (⊥ c)", "relative_intensity": 1, "raman_active": true, "kinetic_energy": "Se 77%, Na 22%", "motion": "turns MnSe₄ groups"}, {"frequency_cm-1": 82, "symmetry": "E2", "relative_intensity": null, "raman_active": true, "kinetic_energy": "Se 50%, Na 50%"}, {"frequency_cm-1": 83, "symmetry": "B2", "relative_intensity": null, "raman_active": false, "kinetic_energy": "Se 84%, Na 16%", "motion": "turns MnSe₄ groups"}, {"frequency_cm-1": 91, "symmetry": "E1 (⊥ c)", "relative_intensity": 0, "raman_active": true, "kinetic_energy": "Se 43%, Na 41%, Mn 16%"}, {"frequency_cm-1": 104, "symmetry": "E2", "relative_intensity": null, "raman_active": true, "kinetic_energy": "Se 58%, Na 36%"}, {"frequency_cm-1": 107, "symmetry": "B1", "relative_intensity": null, "raman_active": false, "kinetic_energy": "Se 69%, Na 22%", "motion": "bends MnSe₄ groups"}, {"frequency_cm-1": 110, "symmetry": "A1 (∥ c)", "relative_intensity": 0, "raman_active": true, "kinetic_energy": "Se 54%, Mn 30%, Na 16%", "motion": "bends MnSe₄ groups"}, {"frequency_cm-1": 111, "symmetry": "E2", "relative_intensity": null, "raman_active": true, "kinetic_energy": "Na 71%, Se 28%"}, {"frequency_cm-1": 113, "symmetry": "E1 (⊥ c)", "relative_intensity": 0, "raman_active": true, "kinetic_energy": "Se 85%", "motion": "bends MnSe₄ groups"}, {"frequency_cm-1": 115, "symmetry": "E1 (⊥ c)", "relative_intensity": 27, "raman_active": true, "kinetic_energy": "Na 49%, Se 49%"}, {"frequency_cm-1": 118, "symmetry": "B2", "relative_intensity": null, "raman_active": false, "kinetic_energy": "Na 93%"}, {"frequency_cm-1": 123, "symmetry": "B1", "relative_intensity": null, "raman_active": false, "kinetic_energy": "Na 87%"}, {"frequency_cm-1": 124, "symmetry": "A2", "relative_intensity": null, "raman_active": false, "kinetic_energy": "Na 99%"}, {"frequency_cm-1": 127, "symmetry": "E2", "relative_intensity": null, "raman_active": true, "kinetic_energy": "Na 96%"}, {"frequency_cm-1": 127, "symmetry": "A1 (∥ c)", "relative_intensity": 29, "raman_active": true, "kinetic_energy": "Na 72%, Se 28%"}, {"frequency_cm-1": 133, "symmetry": "A1 (∥ c)", "relative_intensity": 31, "raman_active": true, "kinetic_energy": "Na 89%"}, {"frequency_cm-1": 137, "symmetry": "E1 (⊥ c)", "relative_intensity": 100, "raman_active": true, "kinetic_energy": "Na 83%, Se 16%"}, {"frequency_cm-1": 145, "symmetry": "E2", "relative_intensity": null, "raman_active": true, "kinetic_energy": "Na 60%, Se 40%"}, {"frequency_cm-1": 147, "symmetry": "E1 (⊥ c)", "relative_intensity": 11, "raman_active": true, "kinetic_energy": "Na 82%"}, {"frequency_cm-1": 152, "symmetry": "A1 (∥ c)", "relative_intensity": 5, "raman_active": true, "kinetic_energy": "Na 90%"}, {"frequency_cm-1": 154, "symmetry": "E2", "relative_intensity": null, "raman_active": true, "kinetic_energy": "Na 70%, Se 29%"}, {"frequency_cm-1": 156, "symmetry": "B1", "relative_intensity": null, "raman_active": false, "kinetic_energy": "Na 80%, Se 17%"}, {"frequency_cm-1": 157, "symmetry": "E1 (⊥ c)", "relative_intensity": 9, "raman_active": true, "kinetic_energy": "Na 85%"}, {"frequency_cm-1": 163, "symmetry": "B1", "relative_intensity": null, "raman_active": false, "kinetic_energy": "Se 71%, Na 29%", "motion": "stretches Mn–Se symmetrically"}, {"frequency_cm-1": 165, "symmetry": "A1 (∥ c)", "relative_intensity": 57, "raman_active": true, "kinetic_energy": "Na 68%, Se 31%"}, {"frequency_cm-1": 169, "symmetry": "E1 (⊥ c)", "relative_intensity": 52, "raman_active": true, "kinetic_energy": "Na 89%"}, {"frequency_cm-1": 178, "symmetry": "E2", "relative_intensity": null, "raman_active": true, "kinetic_energy": "Na 84%, Se 16%"}, {"frequency_cm-1": 189, "symmetry": "A1 (∥ c)", "relative_intensity": 4, "raman_active": true, "kinetic_energy": "Se 72%, Na 28%", "motion": "stretches Mn–Se symmetrically"}, {"frequency_cm-1": 192, "symmetry": "B1", "relative_intensity": null, "raman_active": false, "kinetic_energy": "Na 78%, Se 19%"}, {"frequency_cm-1": 212, "symmetry": "B1", "relative_intensity": null, "raman_active": false, "kinetic_energy": "Na 44%, Se 37%, Mn 20%", "motion": "stretches Mn–Se antisymmetrically"}, {"frequency_cm-1": 218, "symmetry": "E2", "relative_intensity": null, "raman_active": true, "kinetic_energy": "Na 63%, Mn 34%"}, {"frequency_cm-1": 218, "symmetry": "A2", "relative_intensity": null, "raman_active": false, "kinetic_energy": "Na 89%"}, {"frequency_cm-1": 222, "symmetry": "B2", "relative_intensity": null, "raman_active": false, "kinetic_energy": "Na 91%"}, {"frequency_cm-1": 222, "symmetry": "A1 (∥ c)", "relative_intensity": 26, "raman_active": true, "kinetic_energy": "Mn 54%, Se 37%", "motion": "stretches Mn–Se antisymmetrically"}, {"frequency_cm-1": 228, "symmetry": "E2", "relative_intensity": null, "raman_active": true, "kinetic_energy": "Mn 34%, Se 33%, Na 33%", "motion": "stretches Mn–Se antisymmetrically"}, {"frequency_cm-1": 231, "symmetry": "E1 (⊥ c)", "relative_intensity": 79, "raman_active": true, "kinetic_energy": "Na 76%, Se 17%"}, {"frequency_cm-1": 233, "symmetry": "B1", "relative_intensity": null, "raman_active": false, "kinetic_energy": "Na 45%, Mn 34%, Se 21%"}, {"frequency_cm-1": 240, "symmetry": "E1 (⊥ c)", "relative_intensity": 10, "raman_active": true, "kinetic_energy": "Mn 50%, Na 30%, Se 20%", "motion": "stretches Mn–Se antisymmetrically"}]}, "ground_state": {"method": "r²SCAN+rVV10", "program": "dft", "energy_above_hull_meV_per_atom": 0, "magnetic_order": "antiferromagnetic"}, "notes_on_the_results": {"notes": ["Those differ slightly, which adds to the error of any difference between the runs, and can by itself fail a check.", "The field's k-mesh was a little too coarse. So HSE06's response is corrected by half of the change that PBEsol+U shows from that mesh to a converged one, since HSE06's electronic permittivity changed by about that share in our tests. Uncorrected, the mean electronic permittivity is 3.88. In our tests HSE06's electronic permittivity was 5% below the measured one in MnO, and 7 to 25% below PBEsol+U's in four oxides.", "The Born charges, as means over directions and each element's atoms, are 1.05 for Na, 1.45 for Mn and −1.94 for Se. A line's dipole needn't follow from the mean Born charges, since their principal values run from 0.77 to 1.36 for Na and from −2.52 to −1.67 for Se."]}, "run_times": {"this_property": ["r²SCAN+rVV10 finite-difference Γ-point phonons with their ground state (44 atoms, 3×3×3 k-mesh, spin-polarised): 55 min on 16 vCPUs (AMD EPYC).", "r²SCAN+rVV10 single point with Berry-phase polarisation, 77 runs (44 atoms, 4×4×4 k-mesh, spin-polarised): 79 s to 11 min each on 16 vCPUs, summing to 5.6 h.", "HSE06 single point (44 atoms, 4 k-points, spin-polarised): 3.6 min on 16 vCPUs (Intel Xeon).", "HSE06 DFPT permittivity and Born charges with their ground state (44 atoms, 4 k-points, spin-polarised): 1.7 h on 32 vCPUs (Intel Xeon).", "PBEsol+U single point, 2 runs (44 atoms, spin-polarised): 21 s (16 k-points) and 65 s (45 k-points) on 16 vCPUs.", "PBEsol+U single point with band energies, 2 runs (44 atoms, 45 k-points, spin-polarised): 58 s (bands at 5 k-points) and 3.1 min (bands at 50 k-points) on 16 vCPUs (Intel Xeon).", "PBEsol+U DFPT permittivity and Born charges with their ground state (44 atoms, 4 k-points, spin-polarised): 14 min on 16 vCPUs (Intel Xeon).", "PBEsol+U DFPT permittivity and Born charges with their ground state (44 atoms, 3×3×3 k-mesh, further k-points of its own for the field's response, spin-polarised): 10 min on 16 vCPUs (Intel Xeon).", "Together these used 168 vCPU-hours."]}}